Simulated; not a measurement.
{"formula": "Y2Pd12Ga7", "space_group": "P-3", "property": "Bader charges", "method": {"name": "r²SCAN, with Bader's analysis of the density", "program": "our DFT code", "known_error": "In our tests on over 100 crystals, our DFT code's and VASP's mean charges of an element differed by 0.01 e in the median, and by about 0.3 e at most, in perchlorates, where our DFT code's match a calculation with all the electrons."}, "notes": ["Sites are numbered by element in the order of the structure's list, and are given only where an element's atoms differ by 0.05 e or more.", "A Bader charge is not an oxidation state: in a salt it's usually smaller, and in an alloy it also counts how the atoms share the space.", "Our own script averages the atoms' charges, and gives any maximum of the density on a bond between two like atoms of a non-metal or metalloid to those atoms.", "Electrons between the atoms, as in an electride, count as an atom's unless the density has a maximum there."], "values": {"mean_charges_e": {"Y": 1.81, "Pd": -0.53, "Ga": 0.4}, "charges_of_unlike_sites_e": {"Pd1": -0.66, "Pd2": -0.41, "Ga1": 0.59, "Ga2": 0.37}, "mean_basin_volumes_Å3": {"Y": 15.8, "Pd": 18.6, "Ga": 13.3}}, "structure": {"cell": {"a": 10.173, "c": 3.874}, "sites": [["Y", "2d", "1/3", "2/3", 0.2552], ["Pd", "6g", 0.0646, 0.4444, 0.7492], ["Pd", "6g", 0.1168, 0.2596, 0.2548], ["Ga", "1a", 0, 0, 0], ["Ga", "6g", 0.1146, 0.7115, 0.7538]], "relaxed_in": "r²SCAN", "starting_structure": "a calculated one from the Alexandria database"}, "ground_state": {"method": "r²SCAN", "program": "our DFT code", "energy_above_hull_meV_per_atom": 38, "magnetic_order": "none"}, "run_times": {"this_property": ["Our DFT code, r²SCAN single point with Bader charges (21 atoms, 325 k-points): 40 s on 16 vCPUs (Intel Xeon)."]}}